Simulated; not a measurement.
{"formula": "YSc3Se6", "space_group": "P2_1/m", "property": "point defect", "of": {"defect": "Br on Se's site", "site": ["Se", "2e", 0.4534, 0.25, 0.113]}, "method": {"name": "r²SCAN supercell at one k-point, searched from several starting structures in PBEsol, corrected for its size, and set against HSE06's band edges", "program": "VASP 6.6.1, with our DFT code for the band edges and the permittivity, and pydefect 0.10.1 for the correction"}, "notes": ["Only the nearest neighbours are listed, so longer bonds may be left out."], "caution": "Some of these results are doubtful; see the notes after them.", "values": {"host_band_gap_eV": 1.17, "stable_charges": [1, 0], "transition_levels": [{"charges": "+1/0", "above_valence_band_eV": 1.14, "below_conduction_band_eV": 0.03, "kind": "shallow donor"}], "formation_energy_with_fermi_level_at_valence_band_top_eV": {"+1": -1.16, "0": -0.02}, "formation_energy_with_fermi_level_in_mid_gap_eV": -0.58, "growth_for_these_energies": {"favours_the_defect": "most", "chemical_potentials_from_elements_at_0_K_eV": {"Br": -2.08, "Se": -2.03}, "in_equilibrium_with": ["the phases into which the crystal would decompose, in its place", "solid Sc₂Se₃ from the Materials Project", "solid Y₂Se₃ from the Materials Project", "solid Sc₃Se₄ (structure by analogy)", "solid YSeBr from Alexandria"]}}, "structure": {"cell": {"a": 11.561, "b": 3.909, "c": 11.381, "beta": 112.37}, "sites": [["Y", "2e", 0.0491, 0.25, 0.2056], ["Sc", "2e", 0.1662, 0.25, 0.5957], ["Sc", "2e", 0.437, 0.25, 0.338], ["Sc", "2e", 0.7058, 0.25, 0.9802], ["Se", "2e", 0.1064, 0.25, 0.9684], ["Se", "2e", 0.3923, 0.25, 0.5616], ["Se", "2e", 0.4534, 0.25, 0.113], ["Se", "2e", 0.7418, 0.25, 0.757], ["Se", "2e", 0.7911, 0.25, 0.2385], ["Se", "2e", 0.9264, 0.25, 0.5878]], "relaxed_in": "r²SCAN", "starting_structure": "a calculated one from the Alexandria database"}, "ground_state": {"method": "r²SCAN", "program": "our DFT code", "energy_above_hull_meV_per_atom": 38, "magnetic_order": "none"}, "notes_on_the_results": {"notes": ["Charges from +1 to −1 were calculated, in a supercell of 60 atoms whose images lie 11.4 Å apart. There, at one mean-value k-point, away from Γ, VASP relaxed twelve defect structures with PBEsol, and then, with r²SCAN, the best at each charge that the defect held. A relaxation stops, often at its first step in the second functional, once it is predicted to gain under 4 meV more in the first or 8 meV in the second, and that gain is counted. One that runs out of steps may have up to 50 meV left. The size correction (after Kumagai and Oba) uses a static permittivity of 18 to 22 by axis. Of three sites it is on the one that is lowest at a charge of +1, by 0.47 and 0.75 eV in PBEsol. Its other charges were started only there, and on another site its levels may differ. Of the six sites that Se has, only three were calculated.", "Aligned by the mean electrostatic potential, HSE06's valence-band top lies 0.21 eV below r²SCAN's, and its conduction-band bottom 0.18 eV above r²SCAN's, whose gap is 0.78 eV with the supercell's settings. Unless it is said below, a deep level stays put while those edges move, so its depth changes by that edge's shift.", "The level (+1/0) is shallow: no deeper state of its electron was found by a search that began in PBEsol, and a hydrogen-like model with a calculated band mass of 0.8 free-electron masses binds it by roughly 0.028 eV.", "At a charge of +1, it has 3 Sc at 2.75 to 2.81 Å, where Se had 3 Sc at 2.62 Å.", "These energies put the crystal 38 meV per atom above its competing phases of other formulas, so it is taken as level with them, which narrows the chemical potentials' range or fixes them.", "At a charge of −1 the extra electrons spread widely from each of the search's usual starting structures that settled in PBEsol, whose conduction band lies too low. So four distorted starting structures were relaxed again at a k-point where that band lies 0.47 eV higher. None gave a settled structure with those electrons localised in the gap. A DX centre isn't ruled out.", "Br₂ is taken as no richer than at 1000 K and 1 bar, and all else is at 0 K. With the Fermi level less than 1.16 eV above the valence-band top its energy is below zero, so it would form until it had pushed the Fermi level back. When neutral it costs about nothing, so it mixes freely with the host.", "The remaining notes are on the crystal's structure and ground state.", "At its size, the gap in r²SCAN is typically 20 to 40% too narrow, by our tests, and can be under half the real one."], "on_the_method": {"known_error": "Twenty donors' levels were 0.15 eV from measured ones on average, but the seven deeper than 0.1 eV were 0.4 off and the worst 1.4; formation energies were 0.5 eV off for Schottky and Frenkel pairs, nearly all in halides, and a like calculation of neutral oxygen vacancies was 0.8 eV off."}}, "run_times": {"this_property": ["Our DFT code, r²SCAN single point (20 atoms, 24 k-points): 44 s on 4 vCPUs (Intel Xeon).", "Our DFT code, HSE06 single point (20 atoms, 48 k-points): 3.9 min on 32 vCPUs (Intel Xeon).", "Our DFT code, r²SCAN single point with band energies (20 atoms, 48 k-points, bands at 4 k-points): 11 s on 16 vCPUs (AMD EPYC).", "Our DFT code, r²SCAN DFPT Γ-point phonons, permittivity and Born charges with their ground state (20 atoms, 90 k-points, further k-points of its own for the field's response): 5.5 min on 16 vCPUs (AMD EPYC).", "pydefect, finite-size charge corrections, 11 runs: 2 to 3 s each on 4 vCPUs, summing to 26 s.", "Its runs, timed or not, include those on the perfect crystal, and any on an element, but not those behind its hull of competing phases."]}}